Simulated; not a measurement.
{"formula": "Sr2Zn2Si", "space_group": "C2/m", "property": "plasma frequency and Fermi velocity", "method": {"name": "r²SCAN", "program": "The DFT code and BoltzTraP2 26.3.1", "known_error": "In our tests on 28 metals, its plasma frequencies missed the measured ones by 13% in the median and were mostly too high, most of all in the magnets Fe and FeSn, at 1.7 and 2.6 times the measured."}, "notes": ["BoltzTraP2 interpolated the bands from 614 irreducible k-points. The sums over the Fermi surface are at 300 K, without spin–orbit coupling. The plasma frequency is Drude's, unscreened. All electrons are taken to have one mean free path λ, which isn't calculated. Correlations that make electrons heavier are left out."], "structure": {"cell": {"a": 11.723, "b": 4.306, "c": 11.643, "beta": 114.97}, "sites": [["Sr", "4i", 0.101, 0, 0.3935], ["Sr", "4i", 0.2989, 0, 0.8647], ["Zn", "4i", 0.035, 0, 0.9092], ["Zn", "4i", 0.3936, 0, 0.3817], ["Si", "4i", 0.4312, 0, 0.1815]], "relaxed_in": "r²SCAN", "starting_structure": "a calculated one from the Alexandria database"}, "values": {"plasma_frequency_eV": 2.26, "rms_fermi_velocity_1e5_m_per_s": 3.64, "resistivity_times_mean_free_path_1e-16_ohm_m2": 37.7, "lowest_plasma_frequency_eV": 1.74, "highest_plasma_frequency_eV": 2.72, "resistivity_times_mean_free_path_along_best_axis_1e-16_ohm_m2": 28.0, "resistivity_times_mean_free_path_along_worst_axis_1e-16_ohm_m2": 57.4}, "ground_state": {"method": "r²SCAN", "program": "dft", "energy_above_hull_meV_per_atom": 38, "magnetic_order": "none"}, "notes_on_the_results": {"notes": ["The plasma frequency is 2.72 eV along b, 2.23 at 6° from [10−1] and 1.74 at 6° from [101], with a root mean square of 2.26. On their own k-mesh, these sums have 0.39 states per eV and atom at the Fermi level.", "The resistivity times λ is 28.0 × 10⁻¹⁶ Ω m² along b, 38.0 along [10−1] and 57.4 along [101], with a harmonic mean of 37.7."]}, "run_times": {"this_property": ["r²SCAN single point with band energies, 5 runs (10 atoms, 200 k-points): from 11 s (bands at 82 k-points) to 30 s (bands at 320 k-points) on 16 vCPUs (AMD EPYC), summing to 1.8 min.", "BoltzTraP2, band interpolation and Boltzmann transport, 3 runs (10 atoms, 5 bands): from 3 s (82 irreducible k-points) to 3 s (614 irreducible k-points) on 4 vCPUs (Intel Xeon), summing to 9 s.", "Together these used 29 vCPU-minutes."]}}